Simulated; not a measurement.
{"formula": "Tl2RaS2", "space_group": "R-3m", "property": "spin–orbit splittings at the band edges", "method": {"name": "r²SCAN with spin–orbit coupling", "program": "dft", "known_error": "In our tests on 11 semiconductors with no atom heavier than tellurium, r²SCAN's split-off energies were typically 5% under the measured ones (in Carrier and Wei, arXiv:cond-mat/0403409), while its gaps are usually too narrow, and its spin splittings have had only one test against measurement (Sakano et al., arXiv:1205.3005)."}, "notes": ["The bands, and so the gap, were made self-consistent with spin–orbit coupling, with no atom moved.", "The crystal has an inversion, which with time reversal keeps every level twofold, so no band's spins are split.", "The remaining notes are on the crystal's structure and ground state.", "Nearly all the compounds of Ra from which the hull is built are copies of like elements' compounds, so a missing competing phase is likelier than usual.", "The gap in r²SCAN+rVV10 is typically 20 to 30% too narrow, by our tests.", "With spin–orbit coupling a gap in r²SCAN+rVV10 is usually too narrow, so it needn't be nearer the real one than the gap without."], "structure": {"cell": {"a": 4.462, "c": 27.811}, "sites": [["Tl", "6c", 0, 0, 0.2086], ["Ra", "3a", 0, 0, 0], ["S", "6c", 0, 0, 0.4028]], "relaxed_in": "r²SCAN+rVV10", "starting_structure": "a guess, made by putting other elements into another crystal's structure, with its cell estimated from like compounds, by learned potentials and a fit to DFT's volumes"}, "values": {"r²SCAN_gap_without_the_coupling_eV": 2.0, "r²SCAN_gap_with_the_coupling_eV": 1.79, "valence_top_at": "Γ", "conduction_bottom_at": "Γ", "valence_spin_splitting_meV": 0, "valence_spin_splitting_coefficient_α_eV_Å": 0, "conduction_spin_splitting_meV": 0, "conduction_spin_splitting_coefficient_α_eV_Å": 0}, "ground_state": {"method": "r²SCAN+rVV10", "program": "dft", "energy_above_hull_meV_per_atom": 12, "magnetic_order": "none"}, "notes_on_the_results": {"notes": ["Without the coupling, neither edge is a threefold level that lies clear of the other bands, so no split-off energy is given."]}, "run_times": {"this_property": ["r²SCAN single point, 2 runs (5 atoms): 4 s (50 k-points) and 10 s (338 k-points) on 4 vCPUs (Intel Xeon).", "r²SCAN single point with band energies, 2 runs (5 atoms, 50 k-points): 4 s (bands at 9 k-points) and 8 s (bands at 48 k-points) on 4 vCPUs (Intel Xeon).", "r²SCAN+SOC single point with band energies (5 atoms, 50 k-points, with a search for the band edges over many further k-points): 41 s on 16 vCPUs (Intel Xeon).", "Together these used 13 vCPU-minutes."]}}